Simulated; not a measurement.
{"material": "amorphous SiO₂/largely crystalline HfO₂ with an oxide layer of Nb, at 3.6×10¹⁴ cations/cm²", "family": "thinner and thicker dipole layers between amorphous silica and largely crystalline hafnia", "design": {"dopant": "Nb", "codopant": null, "share": 50, "cations": 4}, "added_cations_1e14_per_cm2": {"Nb": 3.63}, "method": "Learned potentials made this structure. NEP89 quenched the two films, and PET-MAD relaxed them, and then, with every mass set to 25 u, melted the middle of the stack at 5000 K, held it at 3200 K for 4.5 ps, cooled it to 1400 K in 9 ps and then to 100 K, and relaxed it. r²SCAN at 500 eV (PAW, Γ point, dipole correction) then relaxed it for up to 12 steps, towards 0.12 eV/Å. Atoms tagged 0 stayed where the potentials put them, and those tagged 2 moved as one body. The undoped stacks' and crystalline oxides' values were calculated beforehand in the DFT code, with the same PAW files. A threshold shift is the vacuum step of a blank, which is the same stack with a layer of HfO₂, less this stack's. The blank's layer has as many cations as this one. What HSE06 adds to the blank is taken from a blank with eight. No cell was tested for whether bonds still join the silica to the hafnia.", "check_against_measurements": "At this dose the method failed its check. With La, Al and Y, mean shifts from the blank were 0.165 V off, where predicting no shift gives 0.166, though the three came out in the measured order. From the stack with no layer, which wasn't the check's zero, they were 0.05 V off. The measured values were interpolated or scaled from other doses, and the other elements and quantities are unchecked at this one. No measured shift was compared for Nb.", "limits": "There is no silicon channel, gate metal or fixed charge, and the layer was put at the interface by hand. The potentials have no explicit long-range electrostatics. PET-MAD's energies favour large dipoles more than r²SCAN's do, so it probably exaggerates differences between layers. The slab's free faces can set its gap. The melt's height is fixed by an assumed volume for each oxide, which the added thickness mostly repeats.", "note": "This is one small glass. Its step scatters from glass to glass by 0.6 to 1.2 V, depending on the layer, so only the mean of many is a prediction. A state's shares are as the DFT code divides it among the atoms, and another division would give other shares.", "zero_of_the_shifts": "The blank only adds HfO₂ to HfO₂, which should shift nothing, yet its vacuum step lies 0.21 ± 0.05 V from that of the stack with no layer, for an unknown cause. So the zero of these shifts is unsure by about that much, and those from the blank were mostly more negative than the measured ones.", "threshold_shift_of_all_cells_V": {"mean": -0.245, "standard_error": 0.067, "cells": 128, "mean_from_the_stack_with_no_layer": -0.032}, "r2SCAN": {"vacuum_step_hafnia_less_silica_eV": -1.099, "slab_gap_eV": 3.776, "highest_filled_state_shares": {"O": 0.95, "Si": 0.0, "Hf": 0.05, "Nb": 0.0}, "lowest_empty_state_shares": {"O": 0.35, "Si": 0.0, "Hf": 0.09, "Nb": 0.56}, "threshold_shift_V": -0.304, "largest_force_left_eV_per_angstrom": 0.12, "dopants": {"Nb": {"effective_coordination_number": 3.91, "oxygen_bond_angstrom": 1.862, "share_of_its_oxygens_on_Si": 0.31, "share_of_its_oxygens_on_Hf": 0.62}}, "Si_O_Si_bridges": 43, "oxygens_on_one_Si": 10, "O_O_bonds": 0}, "structure_from_the_learned_potentials": {"cell_angstrom": [10.5, 10.5, 28.0], "elements": "O O O Si O Si Si Si Si O O O Si O O Si O O Si O Si O O Si O Si O Si O Si O O O O O Si O O Si O Si O O O O O O Si O O O O O O O Si O Si Si Si Si O Si O O O O O Si O O O O Hf O Hf Hf O O O O O O O O O Hf Hf O O O Hf O Hf O O O O Hf O Hf O O O Hf O Hf Hf O O O O Hf Hf Hf O Hf Hf O Hf O O O Hf Hf Hf O O O Hf O Hf O O O O O O O O Hf O O O Nb O O O Nb O O O Nb Nb O O O O", "tags": "10100111100101111100001100001000111111010101001000010001111010110101010022122122122221112121112222212211211121221221111211112212122111212111122211111111111111", "positions_angstrom": [[4.187, 8.232, 9.946], [8.64, 5.703, 7.464], [2.302, 9.904, 9.139], [5.654, 4.928, 6.654], [6.681, 10.021, 8.764], [5.992, 0.952, 9.046], [8.542, 6.669, 13.902], [0.867, 6.352, 10.113], [1.826, 3.404, 9.417], [6.353, 4.644, 8.101], [8.553, 8.902, 7.346], [3.326, 4.147, 12.935], [1.719, 0.686, 8.445], [5.955, 8.075, 11.888], [8.056, 6.694, 12.341], [9.382, 10.237, 11.276], [4.712, 0.844, 10.101], [5.369, 9.221, 14.774], [2.967, 1.622, 5.876], [2.766, 3.223, 5.565], [8.082, 9.222, 8.843], [2.188, 3.916, 7.934], [7.746, 7.89, 9.788], [4.465, 3.169, 13.544], [8.873, 7.211, 5.317], [7.969, 4.474, 8.311], [9.904, 9.843, 5.305], [2.728, 4.519, 6.519], [9.494, 3.85, 12.183], [0.227, 0.651, 5.846], [0.451, 7.987, 6.687], [4.494, 1.259, 5.383], [5.99, 0.242, 12.429], [9.165, 10.105, 9.667], [8.261, 4.365, 9.863], [2.749, 8.388, 9.246], [1.544, 1.814, 9.57], [5.418, 4.001, 14.517], [8.563, 2.838, 5.923], [3.098, 3.879, 10.327], [8.208, 5.837, 5.893], [6.876, 1.727, 10.222], [2.876, 1.287, 7.47], [5.211, 2.662, 12.194], [8.455, 3.114, 7.537], [5.592, 3.574, 5.789], [9.874, 6.159, 10.664], [9.53, 8.482, 6.133], [0.432, 0.506, 7.462], [6.58, 5.996, 5.846], [1.726, 0.815, 5.184], [1.562, 7.798, 10.164], [4.114, 5.325, 6.78], [0.811, 6.047, 8.473], [7.326, 1.817, 5.508], [7.511, 7.878, 11.39], [3.334, 8.687, 12.382], [4.388, 7.789, 11.497], [3.13, 4.954, 11.559], [1.43, 6.865, 7.221], [5.692, 1.391, 11.35], [1.761, 5.754, 6.07], [9.59, 4.533, 10.769], [0.387, 3.96, 9.919], [8.563, 4.352, 5.238], [0.315, 9.489, 11.547], [5.712, 1.647, 7.622], [4.22, 6.17, 11.567], [5.797, 2.002, 6.051], [9.4, 1.134, 11.98], [2.737, 7.598, 7.851], [9.898, 2.016, 5.542], [8.195, 3.1, 21.003], [9.669, 10.099, 22.387], [0.852, 4.2, 16.887], [9.671, 3.099, 22.387], [1.832, 8.349, 21.284], [7.59, 3.069, 16.723], [0.465, 4.847, 22.755], [2.945, 6.599, 21.0], [6.371, 6.445, 16.771], [5.666, 6.601, 20.806], [8.524, 1.35, 22.816], [3.273, 4.849, 22.814], [8.193, 6.602, 21.003], [2.974, 5.204, 15.722], [7.876, 3.207, 18.704], [10.142, 8.268, 15.723], [0.464, 8.35, 22.758], [8.25, 8.214, 14.503], [5.665, 10.099, 20.806], [6.288, 10.066, 18.479], [2.078, 4.533, 19.112], [1.0, 5.306, 15.293], [0.418, 3.098, 20.799], [5.713, 1.349, 22.763], [2.947, 3.099, 20.999], [8.524, 8.351, 22.816], [4.419, 3.098, 22.39], [5.218, 0.823, 17.214], [7.082, 1.35, 21.291], [3.272, 1.35, 22.813], [7.464, 0.584, 14.801], [7.012, 1.415, 19.214], [7.084, 4.85, 21.29], [2.805, 10.109, 16.379], [8.948, 6.726, 18.849], [0.247, 10.101, 18.714], [0.416, 10.098, 20.8], [3.56, 6.459, 18.054], [0.416, 6.6, 20.801], [8.525, 4.852, 22.815], [6.569, 4.678, 15.908], [7.08, 8.351, 21.293], [1.834, 4.848, 21.284], [9.475, 1.88, 18.166], [10.496, 2.399, 13.199], [2.893, 8.295, 17.366], [9.845, 1.838, 14.924], [4.416, 10.099, 22.39], [5.013, 4.335, 17.526], [7.09, 5.124, 19.124], [1.813, 8.827, 18.885], [5.579, 6.663, 18.508], [1.833, 1.35, 21.283], [9.669, 6.6, 22.387], [10.246, 10.061, 16.716], [5.714, 4.849, 22.76], [7.731, 10.094, 17.265], [4.417, 6.598, 22.39], [5.668, 3.098, 20.805], [8.7, 1.132, 16.334], [9.503, 4.5, 18.904], [2.907, 2.552, 17.172], [3.271, 8.349, 22.812], [9.359, 6.895, 16.964], [0.464, 1.35, 22.755], [0.971, 3.932, 14.006], [1.636, 1.057, 12.89], [1.364, 1.317, 19.145], [0.585, 3.192, 18.621], [2.944, 10.1, 21.0], [8.193, 10.1, 21.003], [5.712, 8.349, 22.765], [3.179, 4.569, 17.449], [10.148, 6.609, 14.272], [1.704, 5.671, 11.366], [7.083, 8.031, 19.129], [6.758, 9.703, 13.864], [9.681, 8.485, 19.167], [0.867, 9.171, 14.23], [7.857, 5.435, 14.637], [3.742, 1.19, 16.239], [1.698, 9.734, 12.759], [1.436, 7.414, 16.209], [3.95, 1.898, 14.464], [4.813, 8.638, 18.066], [8.209, 9.266, 11.962]]}, "structure_after_r2SCAN": {"cell_angstrom": [10.5, 10.5, 28.0], "elements": "O O O Si O Si Si Si Si O O O Si O O Si O O Si O Si O O Si O Si O Si O Si O O O O O Si O O Si O Si O O O O O O Si O O O O O O O Si O Si Si Si Si O Si O O O O O Si O O O O Hf O Hf Hf O O O O O O O O O Hf Hf O O O Hf O Hf O O O O Hf O Hf O O O Hf O Hf Hf O O O O Hf Hf Hf O Hf Hf O Hf O O O Hf Hf Hf O O O Hf O Hf O O O O O O O O Hf O O O Nb O O O Nb O O O Nb Nb O O O O", "tags": "10100111100101111100001100001000111111010101001000010001111010110101010022122122122221112121112222212211211121221221111211112212122111212111122211111111111111", "positions_angstrom": [[4.173, 8.237, 9.947], [8.64, 5.703, 7.464], [2.32, 9.918, 9.144], [5.654, 4.928, 6.654], [6.681, 10.021, 8.764], [6.012, 0.963, 9.043], [8.528, 6.806, 13.912], [0.867, 6.371, 10.106], [1.832, 3.413, 9.421], [6.353, 4.644, 8.101], [8.553, 8.902, 7.346], [3.328, 4.167, 12.902], [1.719, 0.686, 8.445], [5.947, 8.14, 11.886], [8.072, 6.793, 12.349], [9.392, 10.294, 11.252], [4.736, 0.908, 10.102], [5.358, 9.384, 14.781], [2.967, 1.622, 5.876], [2.766, 3.223, 5.565], [8.082, 9.222, 8.843], [2.188, 3.916, 7.934], [7.746, 7.91, 9.799], [4.511, 3.242, 13.499], [8.873, 7.211, 5.317], [7.969, 4.474, 8.311], [9.904, 9.843, 5.305], [2.728, 4.519, 6.519], [9.453, 3.919, 12.207], [0.227, 0.651, 5.846], [0.451, 7.987, 6.687], [4.494, 1.259, 5.383], [5.985, 0.319, 12.41], [9.174, 10.116, 9.646], [8.271, 4.371, 9.859], [2.741, 8.395, 9.241], [1.548, 1.822, 9.564], [5.412, 4.114, 14.483], [8.563, 2.838, 5.923], [3.115, 3.905, 10.309], [8.208, 5.837, 5.893], [6.922, 1.741, 10.195], [2.876, 1.287, 7.47], [5.302, 2.77, 12.16], [8.455, 3.114, 7.537], [5.592, 3.574, 5.789], [9.879, 6.174, 10.664], [9.53, 8.482, 6.133], [0.432, 0.506, 7.462], [6.58, 5.996, 5.846], [1.726, 0.815, 5.184], [1.531, 7.832, 10.138], [4.114, 5.325, 6.78], [0.811, 6.047, 8.473], [7.326, 1.817, 5.508], [7.501, 7.959, 11.398], [3.326, 8.702, 12.387], [4.384, 7.823, 11.503], [3.152, 4.987, 11.533], [1.43, 6.865, 7.221], [5.732, 1.469, 11.328], [1.761, 5.754, 6.07], [9.588, 4.555, 10.774], [0.404, 3.964, 9.965], [8.563, 4.352, 5.238], [0.318, 9.538, 11.546], [5.712, 1.647, 7.622], [4.244, 6.199, 11.57], [5.797, 2.002, 6.051], [9.435, 1.206, 11.932], [2.737, 7.598, 7.851], [9.898, 2.016, 5.542], [8.151, 3.342, 20.959], [9.625, 10.341, 22.344], [0.821, 4.422, 16.837], [9.627, 3.341, 22.344], [1.788, 8.591, 21.241], [7.567, 3.274, 16.689], [0.421, 5.089, 22.712], [2.901, 6.841, 20.956], [6.252, 6.641, 16.697], [5.622, 6.843, 20.762], [8.48, 1.592, 22.772], [3.228, 5.091, 22.77], [8.149, 6.844, 20.96], [2.972, 5.418, 15.665], [7.853, 3.435, 18.666], [10.116, 8.442, 15.734], [0.42, 8.592, 22.715], [8.218, 8.353, 14.488], [5.62, 10.341, 20.763], [6.243, 10.302, 18.452], [2.057, 4.737, 19.058], [1.013, 5.454, 15.211], [0.374, 3.34, 20.756], [5.669, 1.591, 22.719], [2.903, 3.341, 20.956], [8.48, 8.593, 22.773], [4.374, 3.34, 22.346], [5.159, 1.026, 17.188], [7.038, 1.592, 21.248], [3.227, 1.592, 22.769], [7.44, 0.772, 14.763], [6.981, 1.654, 19.171], [7.039, 5.092, 21.246], [2.752, 10.285, 16.349], [8.946, 6.946, 18.849], [0.219, 10.333, 18.673], [0.372, 10.34, 20.757], [3.549, 6.657, 18.013], [0.372, 6.842, 20.757], [8.481, 5.094, 22.772], [6.507, 4.854, 15.885], [7.036, 8.592, 21.249], [1.79, 5.089, 21.241], [9.445, 2.103, 18.131], [10.518, 2.476, 13.172], [2.856, 8.485, 17.354], [9.866, 1.937, 14.892], [4.372, 10.341, 22.347], [4.972, 4.46, 17.486], [7.059, 5.356, 19.065], [1.786, 9.054, 18.862], [5.564, 6.922, 18.462], [1.789, 1.592, 21.24], [9.625, 6.842, 22.344], [10.192, 10.248, 16.686], [5.669, 5.09, 22.716], [7.68, 10.325, 17.237], [4.372, 6.84, 22.346], [5.624, 3.34, 20.762], [8.656, 1.335, 16.299], [9.488, 4.731, 18.878], [2.852, 2.755, 17.058], [3.227, 8.591, 22.768], [9.27, 7.092, 16.953], [0.42, 1.592, 22.712], [0.97, 4.032, 13.977], [1.652, 1.133, 12.846], [1.343, 1.546, 19.107], [0.552, 3.413, 18.576], [2.9, 10.341, 20.957], [8.149, 10.342, 20.96], [5.668, 8.591, 22.722], [3.16, 4.771, 17.398], [10.13, 6.758, 14.269], [1.731, 5.712, 11.347], [7.06, 8.27, 19.09], [6.757, 9.841, 13.879], [9.66, 8.718, 19.135], [0.856, 9.278, 14.214], [7.842, 5.58, 14.652], [3.694, 1.359, 16.188], [1.709, 9.807, 12.745], [1.382, 7.592, 16.237], [3.994, 1.967, 14.394], [4.771, 8.864, 18.055], [8.194, 9.357, 11.94]]}, "run_times": ["melt and quench of 2 cells with the learned potential PET-MAD, 64 runs (158 atoms): 1,985 to 5,702 s each on 4 vCPUs (AMD EPYC, Intel Xeon).", "r²SCAN relaxation, 128 runs (158 atoms): 85 to 743 s each on 16 vCPUs (AMD EPYC, Intel Xeon).", "HSE06 single point, 4 runs (158 atoms): 402 to 542 s each on 16 vCPUs (AMD EPYC)."]}